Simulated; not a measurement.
{"material": "amorphous Zr₅₅Al₄₅ oxynitride with 10% N", "family": "amorphous high-κ oxides", "design": {"base": "Zr", "second": "Al", "second_percent": 45, "third": null, "third_percent": 0, "fourth": null, "fourth_percent": 0, "nitrogen": 10}, "nominal_atomic_percent": {"Al": 16.73, "N": 6.28, "O": 56.55, "Zr": 20.44}, "method": "The learned potential PET-MAD-S 1.6 cooled 6 melts of about 99 atoms (starting temperature 3700 to 4200 K) at 81 to 92 K/ps, with its pressure corrected to DFT's, to 45% of their starting temperature, and then to 300 K in a few ps. r²SCAN+rVV10 then relaxed each glass's atoms and volume at 0 K. Springs kept the hot anions from pairing. So fast a quench leaves more disorder than a real glass has, and the composition may really crystallise or unmix. VASP then calculated the cells in r²SCAN+rVV10 at one k-point, without spin. A cell counts as relaxed if no force is over 0.15 eV/Å. A learned potential proposes how the ions follow a strain or a field, and directions in which it slides are pinned. That can leave one cell's modulus a fifth too high. The moduli are Voigt's averages, an upper bound. Neighbours are counted within 1.32 times the cation's usual distance to its three nearest anions, and their means are over the cations. The mean bond length averages each kind of bond's median. The formation energy is from the elements' crystals and molecules, whose runs had their own cutoff and k-meshes, with no correction. The electrons' responses are plain r²SCAN's. The spectrum is of independent electrons on a finer mesh, with the empty bands raised by HSE06's shift. Tauc's line is fitted where α is 30,000 to 200,000 per cm, and no gap is given where it ends well below the cells' lowest transitions. The index is at 633 nm, from ε∞ in a finite field, with that spectrum's dispersion.", "check_against_measurements": {"summary": "Against measurements on dense films and bulk glasses of oxides and oxynitrides, this method's mean error, and its root-mean-square error in a change, were: density 1% low and 5% (45 cases); Young's modulus 18% low and 21% (29 cases); index 1% high and 3% (34 cases); dielectric constant κ 3% low and 37% (76 cases); Tauc gap 13% low and 23% (31 cases, and 1 with no value). Over amorphous materials of all sorts, they were 1% high and 2% for 50 bond lengths, and 1% high and 13% for 53 coordination numbers. No formation energy or thermal conductivity was compared.", "properties": {"density": {"bar": "met", "least_change_taken_as_resolved": "12%"}, "Young's modulus": {"bar": "missed, with an error in a change of 21% (23% among films), against a bar of 11% and 64% for predicting no change", "least_change_taken_as_resolved": "26%"}, "refractive index": {"bar": "missed, with an error in a change of 4.1% among films, against a bar of 3.5% and 19% for predicting no change", "least_change_taken_as_resolved": "7%"}, "dielectric constant κ": {"bar": "missed, with an error in a change of 37% (45% among films), against a bar of 15% and 90% for predicting no change", "least_change_taken_as_resolved": "57%"}, "Tauc gap": {"bar": "missed, with an error in a change of 23%, against a bar of 9% and 39% for predicting no change", "least_change_taken_as_resolved": "26%"}, "mean bond length": {"bar": "missed, with an error in a change of 2.7% among films, against a bar of 2% and 22% for predicting no change", "least_change_taken_as_resolved": "4%"}, "mean coordination number": {"bar": "missed, with an error in a change of 13% (15% among films), against a bar of 10% and 69% for predicting no change", "least_change_taken_as_resolved": "17%"}}}, "known_limit": "In the comparison with measurements, five of nine films with much La or Zr had a calculated κ of 1.6 to 1.8 times the measured one, though two of LaLuO₃ had a third too little. So a rise in κ that comes from adding either may not be real.", "density_g_per_cm3": {"mean": 4.705, "standard_error": 0.047, "cells": 6}, "youngs_modulus_gpa": {"mean": 150.381, "standard_error": 6.056, "cells": 6}, "refractive_index": {"mean": 2.084, "standard_error": 0.012, "cells": 4}, "static_dielectric_constant": {"mean": 18.849, "standard_error": 0.912, "cells": 4}, "tauc_gap_ev": {"mean": 4.25, "standard_error": 0.078, "cells": 4}, "mean_coordination": {"mean": 5.609, "standard_error": 0.065, "cells": 6}, "mean_bond_length_angstrom": {"mean": 2.02, "standard_error": 0.008, "cells": 6}, "formation_energy_ev_per_atom": {"mean": -3.249, "standard_error": 0.008, "cells": 6}, "reuss_lower_bound_on_youngs_modulus_gpa": 134.784, "neighbours": {"Al": {"N": {"number": 0.596, "median_distance_angstrom": 1.858}, "O": {"number": 4.051, "median_distance_angstrom": 1.817}}, "N": {"Al": {"number": 1.595, "median_distance_angstrom": 1.858}, "Zr": {"number": 2.27, "median_distance_angstrom": 2.151}}, "O": {"Al": {"number": 1.197, "median_distance_angstrom": 1.817}, "Zr": {"number": 2.06, "median_distance_angstrom": 2.136}}, "Zr": {"N": {"number": 0.694, "median_distance_angstrom": 2.151}, "O": {"number": 5.702, "median_distance_angstrom": 2.136}}}, "spectrum": {"note": "Near and below the gap it includes the defect states that so fast a quench leaves.", "photon_energy_ev": [3.2, 3.7, 4.2, 4.7, 5.2, 5.7, 6.2, 6.7, 7.2], "epsilon_2": [0.0, 0.0, 0.007, 0.228, 0.76, 1.578, 2.396, 3.296, 4.041]}, "notes_on_the_results": {"remarks": ["HSE06's highest filled and lowest empty levels at Γ, which may be a defect's, lie 4.35, 3.91, 4.21, 4.40 eV apart in the cells. It puts the six levels on each side of the gap 1.01 eV further apart, on average, than r²SCAN does.", "Tauc's line is fitted to the cells' mean r²SCAN spectrum of independent electrons, raised by that much, where α is 30,000 to 200,000 cm⁻¹. α first reaches 10,000 cm⁻¹ at 4.55 eV and 100,000 cm⁻¹ at 5.35 eV.", "The cells' own indices are 2.086, 2.102, 2.097, 2.050, and those cells' mean density is 4.712 g/cm³."]}, "run_times": ["melt and quench on the learned potential PET-MAD-S 1.6 (with VASP's single points, to correct its pressure), 6 runs (97 to 102 atoms): 6,148 to 7,537 s each on 4 vCPUs (AMD EPYC).", "r²SCAN+rVV10 relaxation in VASP, 6 runs (97 to 102 atoms): 271 to 478 s each on 16 vCPUs (AMD EPYC, Intel Xeon).", "r²SCAN response to a field in VASP, 4 runs (97 to 102 atoms): 844 to 1,849 s each on 16 vCPUs (AMD EPYC, Intel Xeon).", "r²SCAN+rVV10 force constants in VASP, 4 runs (97 to 102 atoms): 516 to 1,362 s each on 16 vCPUs (AMD EPYC, Intel Xeon).", "r²SCAN+rVV10 elastic constants in VASP, 6 runs (97 to 102 atoms): 649 to 1,151 s each on 16 vCPUs (AMD EPYC, Intel Xeon).", "HSE06 levels in VASP, 4 runs (97 to 102 atoms): 209 to 293 s each on 16 vCPUs (AMD EPYC).", "r²SCAN optical spectrum in VASP, 4 runs (97 to 102 atoms): 568 to 938 s each on 16 vCPUs (AMD EPYC, Intel Xeon)."]}